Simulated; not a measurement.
{"formula": "FrBiMnCl6", "space_group": "P312", "property": "relaxed structure and formation energy", "method": {"name": "r²SCAN+U+rVV10 (U = 1.7 eV on Mn)", "program": "dft", "known_error": "On oxides and halides with a U in our tests, it missed measured formation enthalpies by 0.03 eV per atom and volumes by 2% on average."}, "notes": ["DFT took every step of the relaxation. No distortion of lower symmetry was looked for, except any that an order of spins or orbitals brings, so the crystal may be unstable against one.", "The values with spin–orbit coupling rest on a further run, with no atom moved and the spins started along c. All the others leave it out. In our tests on four compounds of Pb, formation energies lay 0.12 eV per atom below measured enthalpies on average without the coupling, and 0.03 below with it.", "The hull is built from a list of measured and predicted phases of these elements, in the same method. Most of those were relaxed by a learned potential and then loosely by DFT, which in a few left the potential's cell as it was.", "The energies of the metals with a U, and of O₂, F₂ and Cl₂, each have a shift that is fitted to measured formation enthalpies.", "Our list of phases has no other structure of this formula, so none was compared.", "Nearly all the compounds of Fr from which the hull is built are copies of like elements' compounds, so a missing competing phase is likelier than usual.", "Francium has no stable isotope, so this crystal is radioactive.", "In our tests on five chlorides and bromides, the gap in r²SCAN with a U was up to 1.5 eV too narrow.", "With spin–orbit coupling a gap in r²SCAN+U+rVV10 is usually too narrow, so it needn't be nearer the real one than the gap without.", "r²SCAN+U+rVV10 can choose the wrong magnetic order, or give one to a crystal that really has none."], "caution": "Some of these results are doubtful; see the notes after them.", "values": {"formation_energy_eV_per_atom": -1.561, "energy_above_hull_meV_per_atom": 38, "band_gap_eV": 4.06, "gap_is_direct": false, "least_direct_gap_eV": 4.11, "density_g_per_cm3": 3.67, "volume_Å3_per_atom": 35.21, "magnetic_order": "ferromagnetic", "kind_of_order_is_decided_in_this_method": false, "net_moment_μB_per_formula_unit": 5.0, "formation_energy_with_spin_orbit_eV_per_atom": -1.511, "band_gap_with_spin_orbit_eV": 2.98, "dimensions_of_bonding": 3, "is_polar": false, "nearest_neighbours_Å": {"Mn–Cl": 2.55, "Bi–Cl": 2.72, "Fr–Cl": 3.51}, "neighbours": {"Fr": "6 Cl at 3.51 Å [FrCl₆ octahedron, angles 78 to 104°]", "Bi": "6 Cl at 2.72 Å [BiCl₆ octahedron, angles 80 to 97°]", "Mn": "6 Cl at 2.55 Å [MnCl₆ octahedron, angles 86 to 97°]", "Cl": "1 Mn at 2.55 Å, 1 Bi at 2.72 Å (Mn–Cl–Bi 97°) and 1 Fr at 3.51 Å"}, "shortest_distances_of_other_pairs_Å": {"Bi–Mn": 3.95}, "lowest_mixture_of_other_formulas": [{"formula": "Fr3Bi2Cl9", "space_group": "Pnma", "share_of_atoms": 0.518, "formation_energy_eV_per_atom": -1.706, "structure_is_by_analogy": true}, {"formula": "MnCl2", "space_group": "R-3m", "share_of_atoms": 0.333, "formation_energy_eV_per_atom": -1.635, "structure_is_from": "the Materials Project"}, {"formula": "BiCl3", "space_group": "Cmc2_1", "share_of_atoms": 0.148, "formation_energy_eV_per_atom": -1.146, "structure_is_from": "our own calculations"}], "energy_above_that_mixture_meV_per_atom": 38}, "structure": {"cell": {"a": 6.839, "c": 7.824}, "sites": [["Fr", "1a", 0, 0, 0], ["Bi", "1d", "1/3", "2/3", 0.5], ["Mn", "1f", "2/3", "1/3", 0.5], ["Cl", "6l", 0.3822, 0.0188, 0.3073]], "relaxed_in": "r²SCAN+U+rVV10 (U = 1.7 eV on Mn)", "before_relaxation": {"source": "a guess, made by putting other elements into another crystal's structure, with its cell estimated from like compounds, by learned potentials and a fit to DFT's volumes", "space_group": "P312", "cell": {"a": 6.935, "c": 7.723}, "sites": [["Fr", "1a", 0, 0, 0], ["Bi", "1d", "1/3", "2/3", 0.5], ["Mn", "1f", "2/3", "1/3", 0.5], ["Cl", "6l", 0.3824, 0.019, 0.3058]]}}, "notes_on_the_results": {"notes": ["Another state ties with parallel spins, which are shown by convention.", "The lowest orders that were compared lie within 1 meV per magnetic atom of each other, so in this method the crystal would order only below about 10 K, if at all, unless other pairs of spins couple more strongly.", "Through its 6 Cl, Bi shares edges with 3 Mn. Through its 6 Cl, Mn shares edges with 3 Bi. That count leaves out Fr.", "The formation energy is relative to bcc Fr (a calculated form, as the solid has never been made), rhombohedral Bi, Mn's fitted energy and Cl₂'s fitted energy.", "The relaxed crystal is itself among the listed phases, one built by analogy with a form of CsBiMnCl₆.", "The magnetic order is undecided, since the lowest states are too close to rank with confidence.", "The gap depends on the order: in r²SCAN+U+rVV10 and on the same k-points, another state, with opposed spins and no net moment, has a gap that is 0.07 eV wider.", "Occupations of the d shells' natural orbitals, out of 1 for each spin, with U = 1.7 eV on Mn: Mn, majority 1.00 × 3, 0.99 × 2 and minority 0.09 × 2, 0.02 × 3.", "The band gap is indirect, from a point near k = (0.67, −0.33, 0.2) to A. Both edges of the gap belong to the majority spin. The least direct gap within one spin lies at a point near k = (0, 0, 0.4). Here k is in the reciprocal axes of the conventional cell."]}, "run_times": {"relaxation_and_ground_state": ["r²SCAN+U+rVV10 single point, 6 runs (spin-polarised): from 45 s (9 atoms, 24 k-points, light settings) to 86 s (18 atoms, 12 k-points, light settings) on 4 vCPUs (Intel Xeon), summing to 6.4 min.", "r²SCAN+U+rVV10 relaxation, 4 runs (spin-polarised): from 44 s (9 atoms, 180 k-points, 2 steps) to 2.4 min (18 atoms, 90 k-points, 2 steps) on 16 vCPUs, summing to 5.3 min.", "r²SCAN+U+rVV10 single point with band energies, 3 runs (9 atoms, 180 k-points, spin-polarised): from 24 s (bands at 7 k-points) to 36 s (bands at 36 k-points) on 16 vCPUs (AMD EPYC), summing to 85 s.", "r²SCAN+U+rVV10 single point with band energies (9 atoms, 3×3×3 k-mesh, bands at 16 k-points, spin-polarised): 2.3 min on 4 vCPUs (Intel Xeon).", "r²SCAN+U+rVV10+SOC single point with band energies, 2 runs (9 atoms, 3×3×3 k-mesh): 51 s (bands at 16 k-points) and 3.8 min (with a search for the band edges over many further k-points) on 16 vCPUs.", "Together these used 3.6 vCPU-hours."]}}